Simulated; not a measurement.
{"formula": "Zr3Pd4Bi2Sb2", "space_group": "I-42m", "property": "band gap", "method": {"name": "HSE06, without phonons or spin–orbit coupling, but for the values that name the coupling", "program": "dft", "known_error": "In our tests on nine compounds of Pd, Pt or Ir without moments, none an oxide, fluoride or chloride, HSE06 missed the measured gap by 0.3 eV on average, either way."}, "notes": ["HSE06's band edges were sought on its k-mesh, at points where the ground state's bands lie at or near their edges, and where its own levels pointed to a narrower gap. So a place that symmetry doesn't fix is usually taken from those bands, and is only rough.", "The change that spin–orbit coupling makes to the gap is from HSE06 made self-consistent with it.", "Coordinates of k are in the reciprocal axes of the conventional cell."], "structure": {"cell": {"a": 6.44, "c": 12.498}, "sites": [["Zr", "2a", 0, 0, 0], ["Zr", "4d", 0, 0.5, 0.25], ["Pd", "8i", 0.2362, 0.2362, 0.1255], ["Bi", "4e", 0, 0, 0.2669], ["Sb", "4c", 0, 0.5, 0]], "relaxed_in": "r²SCAN", "starting_structure": "a calculated one from the Open Quantum Materials Database"}, "values": {"band_gap_eV": 0.86, "gap_type": "indirect", "valence_top_at": "Γ", "conduction_bottom_at": "zone-boundary point k = (0, 0, 1)", "least_direct_gap_eV": 1.32, "least_direct_gap_at": "near k = (0.11, 0.11, 0)", "band_gap_with_spin_orbit_eV": 0.77, "least_direct_gap_with_spin_orbit_eV": 1.14}, "ground_state": {"method": "r²SCAN", "program": "dft", "energy_above_hull_meV_per_atom": 10, "band_gap_eV": 0.74, "band_gap_with_spin_orbit_eV": 0.67, "magnetic_order": "none"}, "run_times": {"this_property": ["HSE06 single point with band energies, 2 runs (11 atoms): 17 s (16 k-points, bands at 1 k-point) and 47 s (75 k-points, bands at 7 k-points) on 16 vCPUs (AMD EPYC).", "HSE06+SOC single point with band energies (11 atoms, 16 k-points, bands at 1 k-point): 85 s on 16 vCPUs (AMD EPYC).", "Together these used 40 vCPU-minutes."]}}